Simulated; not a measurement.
{"formula": "Ba7SrTi8O24", "space_group": "I4mm", "property": "surface energy and band edges", "of": {"face": "(1 0 0)", "terminations": ["Ba7SrO8, with Ti8O16 at 1.98 Å beneath it as cut", "Ti8O16, with Ba7SrO8 at 1.98 Å beneath it as cut"]}, "method": {"name": "r²SCAN on a slab, with HSE06 for the band edges that are marked so", "program": "dft", "known_error": "In our tests on ten faces, ionisation energies were on average 0.4 eV off in HSE06 and 0.8 in r²SCAN, and up to 1.1 and 1.7 too low (MgO), and seven faces' affinities 0.3 and 0.4 eV off on average, and up to 0.9 and 1.2; the surface energy is untested."}, "notes": ["The band edges are the crystal's own, and leave out the face's states in the gap, which either side may hold.", "The slab's two sides differ, so its energy and stress are their means, and any pair of numbers is in the order of the terminations.", "The slab is bare and stoichiometric. A learned potential (PET-OMat) chose its cut and starting positions, from which r²SCAN relaxed it, with its middle held. A reconstruction may have been missed.", "The remaining notes are on the crystal's structure and ground state.", "The gap in r²SCAN is typically 20 to 30% too narrow, by our tests."], "values": {"mean_surface_energy_J_per_m2": 1.14, "ionisation_energy_eV": [3.03, 6.68], "electron_affinity_eV": [0.79, 4.44], "ionisation_energy_hse06_eV": [3.7, 7.32], "electron_affinity_hse06_eV": [0.38, 4.0], "filled_surface_states_above_valence_top_eV": 0.81, "mean_tensile_surface_stress_averaged_over_directions_N_per_m": 2.0, "outer_atoms_move_out_from_slab_middle_A": [{"Ba": -0.08, "O": -0.04, "Sr": -0.31}, {"O": -0.01, "Ti": -0.12}]}, "structure": {"cell": {"a": 7.928, "c": 16.353}, "sites": [["Ba", "2a", 0, 0, 0], ["Ba", "2a", 0, 0, 0.2486], ["Ba", "2a", 0, 0, 0.4981], ["Ba", "4b", 0, 0.5, 0.2488], ["Ba", "4b", 0, 0.5, 0.499], ["Sr", "2a", 0, 0, 0.7528], ["Ti", "8c", 0.2482, 0.2482, 0.6292], ["Ti", "8c", 0.2489, 0.2489, 0.8774], ["O", "8c", 0.2455, 0.2455, 0.7406], ["O", "8c", 0.2494, 0.2494, 0.9894], ["O", "8d", 0.2466, 0, 0.8671], ["O", "8d", 0.2481, 0, 0.6189], ["O", "8d", 0.251, 0, 0.1201], ["O", "8d", 0.2511, 0, 0.3679]], "relaxed_in": "r²SCAN", "starting_structure": "an ordered model of a disordered alloy, made by putting other elements into a structure from the Materials Project or the Crystallography Open Database and relaxing it with the learned potential PET-OMat", "slab": {"atoms": 200, "thickness_A": 19.8, "surface_cell": {"a": 7.93, "b": 16.35, "gamma": 90.0}}}, "ground_state": {"method": "r²SCAN", "program": "dft", "energy_above_hull_meV_per_atom": 4, "magnetic_order": "none"}, "notes_on_the_results": {"notes": ["The cut breaks 21.6 Ba–O (2.77 to 2.95 Å), 6.2 Ti–O (1.97 to 2.00 Å) and 3.1 Sr–O (2.70 to 2.94 Å) bonds per nm², for the two new faces together.", "Another cut of this face gives 1.18 J/m²."]}, "run_times": {"this_property": ["The learned potential PET-OMat, first guess at the structure, which DFT may not use (40 atoms): 13 s on 4 vCPUs (AMD EPYC).", "The learned potential PET-OMat, screening and relaxations of candidate slabs, 7 runs: from 84 s (at most 128 atoms, 1 face) to 10 min (at most 200 atoms, 6 faces) on 16 vCPUs, summing to 26 min.", "r²SCAN single point, 29 runs: from 27 s (40 atoms, 42 k-points) to 6.4 min (120 atoms, 49 k-points, cell with vacuum) on 16 vCPUs (AMD EPYC), summing to 80 min.", "r²SCAN single point, 4 runs (cell with vacuum): from 11 min (240 atoms, 24 k-points) to 13 min (200 atoms, 28 k-points) on 32 vCPUs (AMD EPYC), summing to 48 min.", "r²SCAN single point, 4 runs (40 atoms): from 38 s (3×3×3 k-mesh) to 72 s (36 k-points) on 4 vCPUs, summing to 3.9 min.", "r²SCAN relaxation in a fixed cell, 6 runs (cell with vacuum): from 72 s (80 atoms, 4 k-points, 9 steps) to 4.0 min (200 atoms, 3 k-points, 9 steps) on 16 vCPUs (AMD EPYC), summing to 14 min.", "r²SCAN single point with band energies, 3 runs (bands at 14 k-points, cell with vacuum): from 3.0 min (120 atoms, 9 k-points) to 9.0 min (200 atoms, 6 k-points) on 16 vCPUs (AMD EPYC), summing to 20 min.", "r²SCAN single point with band energies (40 atoms, 16 k-points, bands at 1 k-point): 14 s on 4 vCPUs (AMD EPYC).", "HSE06 single point with band energies (40 atoms, 16 k-points, bands at 3 k-points): 88 s on 16 vCPUs (AMD EPYC).", "HSE06 single point, 3 runs (cell with vacuum): from 31 min to 63 min (both of those: 120 atoms, 2 k-points) on 32 vCPUs, summing to 2.1 h.", "Together these used 132 vCPU-hours.", "These runs were for 10 cuts of its faces together."]}}